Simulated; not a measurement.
{"formula": "EuSc3(BO3)4", "space_group": "C2/c", "property": "Bader charges", "method": {"name": "r²SCAN, with Bader's analysis of the density", "program": "our DFT code", "known_error": "In our tests on over 100 crystals, our DFT code's and VASP's mean charges of an element differed by 0.01 e in the median, and by about 0.3 e at most, in perchlorates, where our DFT code's match a calculation with all the electrons."}, "notes": ["A Bader charge is not an oxidation state: in a salt it's usually smaller, and in an alloy it also counts how the atoms share the space.", "Our own script averages the atoms' charges, and gives any maximum of the density on a bond between two like atoms of a non-metal or metalloid to those atoms.", "The remaining notes are on the crystal's structure and ground state.", "r²SCAN puts Eu's filled 4f levels too high, which narrows the gap of a compound of divalent Eu or closes it, and its volume can be 5% too small. It also binds trivalent Eu too weakly, by about 0.6 eV for each Eu atom beyond its usual error, in our test against measurement.", "Beside the open 4f shell of trivalent Ce, Eu or Yb, the gap in r²SCAN usually opens at the 4f levels, and was 4 to 8 times too narrow in our tests on five oxides.", "r²SCAN can choose the wrong magnetic order, or give one to a crystal that really has none."], "caution": "The crystal's structure or ground state is in some doubt; see the notes after the results.", "structure": {"cell": {"a": 7.599, "b": 9.876, "c": 12.04, "beta": 105.32}, "sites": [["Eu", "4e", 0, 0.0421, 0.25], ["Sc", "4e", 0, 0.5703, 0.25], ["Sc", "8f", 0.0479, 0.2493, 0.5272], ["B", "8f", 0.2023, 0.3026, 0.2253], ["B", "8f", 0.2422, 0.0239, 0.9977], ["O", "8f", 0.065, 0.2382, 0.1465], ["O", "8f", 0.0928, 0.0869, 0.9263], ["O", "8f", 0.1171, 0.4036, 0.932], ["O", "8f", 0.1665, 0.2787, 0.7057], ["O", "8f", 0.2095, 0.4401, 0.2412], ["O", "8f", 0.2526, 0.3847, 0.5051]], "relaxed_in": "r²SCAN", "starting_structure": "a measured one from the Crystallography Open Database"}, "values": {"mean_charges_e": {"Eu": 2.18, "Sc": 2.18, "B": 2.42, "O": -1.54}, "mean_basin_volumes_Å3": {"Eu": 15.6, "Sc": 8.4, "B": 1.5, "O": 14.3}}, "ground_state": {"method": "r²SCAN", "program": "our DFT code", "energy_above_hull_meV_per_atom": 11, "magnetic_order": "ferromagnetic", "kind_of_order_is_decided_in_this_method": false}, "notes_on_the_results": {"notes": ["The remaining notes are on the crystal's structure and ground state.", "Its Eu has a moment of about 6 μB, which marks it as trivalent, or nearly so. The real trivalent ion has no moment in its ground state, since its orbital moment, which is left out here, cancels its spin. r²SCAN also puts its one empty majority-spin 4f level at or just above the Fermi level, which closes any real gap or makes it far too narrow.", "The magnetic order is undecided, since the lowest states are too close to rank with confidence."]}, "run_times": {"this_property": ["Our DFT code, r²SCAN single point with Bader charges (40 atoms, 96 k-points, spin-polarised): 1.7 min on 16 vCPUs (AMD EPYC)."]}}